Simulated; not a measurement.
{"formula": "SrAgScSe3", "space_group": "P2_1/m", "property": "Seebeck coefficient against doping and temperature", "of": {"carriers": "holes"}, "method": {"name": "Boltzmann equation at a constant relaxation time, on r²SCAN's bands with spin–orbit coupling", "program": "The DFT code and BoltzTraP2 26.3.1", "known_error": "In our tests on 18 doped crystals with gaps under 1 eV in r²SCAN, it missed 76 measured coefficients by 24 μV/K in the median, and nine in ten by under 100. Our checks add no k-points between the lines that a note describes, so a value can occasionally be off by several times what they show, above all where many bands cross near an edge, as in a supercell."}, "notes": ["Each mass is that of one parabolic band with as many holes and the same conductivity or Seebeck coefficient. Those are of the holes alone, and count the undoped crystal's own among them.", "While one sign of carrier conducts, the coefficient depends on how the relaxation time changes with energy, and not on its length. The second set of values has scattering in proportion to the density of states, which in doped crystals missed measurements by more, nearly always falling short, and sometimes had the wrong sign.", "The highest power factor is sought among the dopings of 10¹⁷ to 10²¹ per cm³ that give the coefficient the carriers' own sign, and leave the Fermi level within 0.5 eV of the gap.", "Doping only moves the Fermi level in the static crystal's bands, which is crude at 10²¹ per cm³. Phonon drag and polarons are left out, and whether the crystal can be so doped or so heated isn't calculated.", "The remaining notes are on the crystal's structure and ground state.", "r²SCAN puts Cu's and Ag's filled d levels too high, so such a compound's gap is typically 0.6 to 1.1 eV too narrow, and can close."], "caution": "Some of these results are doubtful; see the notes after them.", "values": {"net_doping_per_cm3": [1e+18, 1e+19, 1e+20, 1e+21], "seebeck_coefficient_microvolt_per_K": {"300 K": [473, 280, 118, 17], "600 K": [574, 377, 192, 48], "900 K": [425, 428, 239, 82]}, "seebeck_coefficient_with_scattering_by_density_of_states_microvolt_per_K": {"300 K": [409, 217, 60, 14], "600 K": [505, 309, 129, 23], "900 K": [297, 363, 179, 37]}, "seebeck_coefficient_by_axis_microvolt_per_K": {"best conducting": {"300 K": [475, 281, 121, 20], "600 K": [579, 382, 197, 45], "900 K": [489, 433, 242, 74]}, "second": {"300 K": [470, 276, 110, -2], "600 K": [561, 364, 176, 71], "900 K": [191, 416, 232, 126]}, "third": {"300 K": [462, 268, 99, -2], "600 K": [546, 349, 160, 49], "900 K": [356, 403, 220, 98]}}, "conductivity_over_relaxation_time_1e18_per_ohm_m_s": {"300 K": [0.045, 0.44, 3.8, 20], "600 K": [0.035, 0.35, 3.2, 19], "900 K": [0.038, 0.29, 2.7, 18]}, "conductivity_over_relaxation_time_by_axis_1e18_per_ohm_m_s": {"best conducting": {"300 K": [0.1, 0.99, 8.7, 52], "600 K": [0.082, 0.81, 7.6, 49], "900 K": [0.086, 0.69, 6.5, 45]}, "second": {"300 K": [0.023, 0.23, 1.9, 6.3], "600 K": [0.017, 0.17, 1.5, 7.1], "900 K": [0.021, 0.13, 1.2, 8.1]}, "third": {"300 K": [0.01, 0.098, 0.79, 1.7], "600 K": [0.0069, 0.067, 0.57, 2.0], "900 K": [0.0073, 0.049, 0.44, 2.3]}}, "undoped_seebeck_coefficient_microvolt_per_K": {"600 K": -81, "900 K": -88}, "undoped_seebeck_coefficient_with_scattering_by_density_of_states_microvolt_per_K": {"600 K": -241, "900 K": -219}, "undoped_seebeck_coefficient_by_axis_microvolt_per_K": {"best conducting": {"600 K": 130, "900 K": 58}, "second": {"600 K": -526, "900 K": -414}, "third": {"600 K": 30, "900 K": 55}}, "undoped_conductivity_over_relaxation_time_1e18_per_ohm_m_s": {"600 K": 0.00088, "900 K": 0.027}, "undoped_conductivity_over_relaxation_time_by_axis_1e18_per_ohm_m_s": {"best conducting": {"600 K": 0.0016, "900 K": 0.051}, "second": {"600 K": 0.00083, "900 K": 0.025}, "third": {"600 K": 0.00019, "900 K": 0.0049}}, "undoped_carriers_of_each_sign_per_cm3": {"600 K": 1.1e+16, "900 K": 3.9e+17}, "fermi_level_below_the_valence_band_top_eV": {"300 K": [-0.08, -0.01, 0.07, 0.29], "600 K": [-0.22, -0.1, 0.04, 0.28], "900 K": [-0.38, -0.21, -0.02, 0.27]}, "conductivity_mass_in_electron_masses": {"300 K": [0.63, 0.64, 0.74, 1.4], "600 K": [0.8, 0.8, 0.88, 1.5], "900 K": [0.97, 0.97, 1.0, 1.5]}, "seebeck_mass_in_electron_masses": {"300 K": [0.85, 0.86, 0.95, 0.57], "600 K": [0.93, 0.94, 0.96, 0.81], "900 K": [0.95, 0.95, 0.96, 0.96]}, "highest_power_factor_over_relaxation_time_1e10_W_per_m_K2_s": {"300 K": 5.3, "600 K": 12, "900 K": 18}, "doping_at_that_power_factor_per_cm3": {"300 K": 8e+19, "600 K": 2e+20, "900 K": 3e+20}, "seebeck_coefficient_at_that_power_factor_microvolt_per_K": {"300 K": 131, "600 K": 161, "900 K": 168}, "gap_of_these_bands_eV": 0.88}, "structure": {"cell": {"a": 8.125, "b": 4.069, "c": 9.232, "beta": 105.75}, "sites": [["Ag", "2e", 0.0919, 0.25, 0.089], ["Sr", "2e", 0.212, 0.25, 0.7521], ["Sc", "2e", 0.6774, 0.25, 0.6604], ["Se", "2e", 0.1021, 0.25, 0.3728], ["Se", "2e", 0.5551, 0.25, 0.3545], ["Se", "2e", 0.7231, 0.25, 0.9675]], "relaxed_in": "r²SCAN", "starting_structure": "a calculated one from the Alexandria database"}, "ground_state": {"method": "r²SCAN", "program": "dft", "energy_above_hull_meV_per_atom": 18, "magnetic_order": "none"}, "notes_on_the_results": {"notes": ["The undoped crystal's own electrons and holes change the coefficient by 10 μV/K or more up to 10¹⁸ per cm³ at 900 K, and the second set's often at heavier doping and lower temperature too. Those values hang on the gap, and on giving electrons and holes the same relaxation time. r²SCAN usually makes a gap too narrow. HSE06 gives these bands a gap of 1.40 eV.", "The bands have a gap of 0.88 eV, against a gap of 0.91 eV without spin–orbit coupling.", "Within 0.3 eV of their top, the valence bands have maxima at Γ (one valley).", "The sums count the calculated bands' states within 1.2 eV of the band edges, with BoltzTraP2's limit on the Fermi function's argument (fd._FD_XMAX) set to 60. For the second set, our script finds the mean squared velocity at each energy in bins of 0.005 meV, on up to eight randomly shifted k-meshes.", "BoltzTraP2 interpolated the bands from 417 k-points that symmetry leaves distinct, and misses further points near the edges by about 1 meV. The crystal's lattice planes lie up to 8.9 Å apart, so each k-point near a band edge was put on a line of 12 across the zone, at right angles to those planes. As a check, the sums were repeated with lines of half as many, and with a Fourier series that is smoother from one line to the next, each time with other random shifts. That changes the given tables of Seebeck coefficients and conductivities by 1% or less, with a coefficient's size taken as at least 86 μV/K and at most 500.", "The undoped values hang on the gap, and the coefficient above all on the assumption that electrons and holes have the same relaxation time. At 600 K they hold only for a perfect crystal, since a real one's defects can outnumber so few carriers. At 300 K so few carriers cross the gap that they aren't given.", "The values without an axis are for grains of all orientations side by side. In so low a symmetry the axes are the conductivity's principal ones, which are found anew at each doping and temperature. It can conduct under 5% as well along the third as it does at best, so the coefficient there is of little use, and a few carriers of the other sign can set it."]}, "run_times": {"this_property": ["r²SCAN+SOC single point with band energies, 3 runs (12 atoms, 72 k-points): from 43 s (bands at 46 k-points) to 78 s (bands at 102 k-points) on 16 vCPUs, summing to 2.9 min.", "r²SCAN+SOC single point with band energies (12 atoms, 72 k-points, bands at 189 k-points): 3.2 min on 16 vCPUs (Intel Xeon).", "BoltzTraP2, band interpolation and Boltzmann transport, 3 runs (12 atoms, 9 bands): from 12 s to 17 s (both of those: 417 irreducible k-points) on 4 vCPUs (Intel Xeon), summing to 44 s.", "BoltzTraP2, band interpolation and search for valleys (12 atoms, 9 bands, 234 irreducible k-points): 3 s on 4 vCPUs (AMD EPYC).", "Together these used 1.7 vCPU-hours."]}}